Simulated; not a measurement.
{"formula": "Sc3MgIn", "space_group": "Cmcm", "property": "a calculation that gave no result", "of": {"calculation": "a search for hops in a learned potential", "settings": {"ion": "Sc", "by": "interstitial"}}, "method": {"name": "a search for hops in a learned potential, for the crystal as relaxed in r²SCAN", "program": "UPET 0.3.1, and the DFT code"}, "notes": ["The remaining notes are on the crystal's structure and ground state.", "r²SCAN can give a metal moments that are too large, or that the real one lacks, and can choose the wrong order."], "caution": "The crystal's structure or ground state is in some doubt; see the notes after the results.", "structure": {"cell": {"a": 4.846, "b": 19.636, "c": 4.846}, "sites": [["Sc", "4c", 0, 0.0532, 0.25], ["Sc", "4c", 0, 0.2498, 0.25], ["Sc", "4c", 0, 0.4454, 0.25], ["Mg", "4c", 0, 0.8484, 0.25], ["In", "4c", 0, 0.6539, 0.25]], "relaxed_in": "r²SCAN", "starting_structure": "a calculated one from the Alexandria database"}, "ground_state": {"method": "r²SCAN", "program": "dft", "energy_above_hull_meV_per_atom": 19, "magnetic_order": "ferrimagnetic", "kind_of_order_is_decided_in_this_method": false}, "notes_on_the_results": {"notes": ["No barrier is given for interstitial Sc in all three directions, since the search in the learned potential failed to reach the saddle of a hop that may decide the barrier. So DFT had no sound path to calculate. The search ran in the learned potential PET-OMat, in a supercell of 90 atoms that repeats every 12.2 Å, with the crystal's lattice held. The interstitial and its saddles were then relaxed again in a cell of 270 atoms (19.0 Å), whose energies are given. The interstitial can rest in several forms. Form A is a pair of Sc atoms 2.57 Å apart that share one Sc1 site. Form B, which is as low, is at (0.37, 0.00, 0.00), with 4 Sc at 2.54 to 2.79 Å, 2 more Sc at 3.33 to 3.41 Å, 2 In at 3.16 to 3.27 Å and 2 Mg at 3.52 Å. Form C, which is 0.24 eV higher, is a pair of Sc atoms 3.11 Å apart that share one Sc1 site (1 atom of Mg has moved 3.6 Å). Form D, which is 0.37 eV higher, is at (0.00, 0.08, 0.58), with 2 Sc at 2.42 to 2.80 Å and 1 Mg at 2.59 Å. Form E, which is 0.58 eV higher, is a pair of Sc atoms 2.36 Å apart that share one Sc2 site. Form F is 0.86 eV higher. Energies are counted from the interstitial's lowest form. The interstitial's lowest hops are one from form A to form A, in which 3 atoms move together, by 2.27, 1.32 and 1.26 Å, with its saddle at 0.15 eV; one from form B to form B, in which 2 atoms move together, by 1.72 and 1.72 Å, at 0.18 eV; one from form A to form B, in which 2 atoms move together, by 1.55 and 1.26 Å, at 0.18 eV; one from form A to form B, in which 2 atoms move, but not in step, by 2.40 and 1.26 Å, at 0.18 eV; one from form B to form B, in which 2 atoms move together, by 1.77 and 1.72 Å, at 0.19 eV. Of 40 candidate hops, 29 were followed to a saddle, and 4 of those proved to be several hops in a row. The search dropped 1 of the 40 beforehand, for lying over about 5 eV halfway or for sliding to another resting place. As the potential relaxes them, without DFT, the hops that it followed to a saddle cross the crystal in all three directions at 0.91 eV, which is at best an upper limit. That figure doesn't count as a value. Halfway along, and roughly relaxed by the potential in the smaller cell, 3 hops whose saddles weren't reached lie at 0.49 eV, 0.56 eV (though its saddle is probably over 0.63) and 0.84 eV. The search broke down there, so that is no result. Every barrier, place, length and energy here, but the perfect crystal's, comes from structures that the learned potential relaxed and DFT didn't. The potential's own figures are also in doubt, since the interstitial's forms shift against each other by 0.19 eV between supercells of 90 and 270 atoms. Fixed settings of the search for hops, unless a run says otherwise: BFGS relaxes the defect's forms to 0.015 eV/Å or for 150 steps, whichever comes first. Each hop is first relaxed halfway along, in up to 5 of the roomiest ways past the atoms in between. Only hops that may bear on a barrier, and a few more, get a band, by one of those ways. Another way gets one only if its middle lies below that band's top, so a lower way can be missed. A band starts with 5 to 9 images between its ends, and has springs of 1 eV/Å² and the improved tangent. FIRE moves it to 0.3 eV/Å or for 25 steps, and then, with its top image climbing and looser limits for the others, to 0.04 eV/Å or for 80 steps. A band that passes a resting place is split there. A top image that hasn't settled is then moved on its own, by BFGS. A hop is given up if its ends relax to other places, if over 0.12 eV/Å is left on its top image, or if an atom jumps over 2.2 Å between images. In a larger cell BFGS relaxes each form and saddle to 0.01 eV/Å or for 110 steps, with a saddle kept from moving along its unstable mode, or along its band if none is found. It counts as lost there if its fastest atom's distance to one of its 4 nearest neighbours changes by over 0.3 Å. Any band still running 120 minutes into the search is stopped, and so is any relaxation at 180 minutes. Fixed settings of the denser bands in PET-OMat: up to 12 hops that still have no saddle, and may decide the easiest path or the barrier that was asked for, get such bands from two starts, and keep the lower. Those have 7 to 35 images between their ends, whatever number the run has set, and springs of 5 eV/Å². FIRE moves them whole for up to 250 steps, and only then do their top images climb, by BFGS. They are given up 220 minutes into the search, and in this potential the search's other two limits on time are 180 minutes longer than usual. Within one search, any second potential only recalculates the energies, with no atom moved, and its figures aren't given here.", "The remaining notes are on the crystal's structure and ground state.", "The magnetic order is undecided, since the lowest states are too close to rank with confidence."]}, "run_times": {"this_calculation": ["The learned potential PET-OMat, relaxations and nudged elastic bands for an interstitial's hops, then single points of the smaller cell in MACE-MPA-0 (91 atoms, at least 29 paths, minima and saddles relaxed again with 271 atoms): 59 min on 16 vCPUs (Intel Xeon)."]}}